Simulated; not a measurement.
{"formula": "NbMo", "space_group": "Pm-3m", "property": "relaxed structure and formation energy", "method": {"name": "r²SCAN", "program": "dft", "known_error": "On alloys and other crystals with few anions or none in our tests, it missed measured formation enthalpies by 0.05 eV per atom and volumes by 1.5% on average. Its competing phases and elements may have used any of our builds. Put on one zero, their energies agreed within 0.13 meV per atom in nine of ten, but about one magnetic run in fifty ended in another state."}, "notes": ["A learned potential took the relaxation's first steps, and DFT finished it. No distortion of lower symmetry was looked for, except any that an order of spins or orbitals brings, so the crystal may be unstable against one.", "The hull is built from a list of measured and predicted phases of these elements, in the same method. Most of those were relaxed by a learned potential and then loosely by DFT, which in a few left the potential's cell as it was.", "In our tests the cohesive energies of 22 transition metals missed by 0.4 eV per atom on average, and a compound carries its elements' errors in proportion.", "The states at the Fermi level are averaged over about 0.1 eV.", "The formation energy is relative to bcc Nb and bcc Mo."], "structure": {"cell": {"a": 3.219}, "sites": [["Nb", "1a", 0, 0, 0], ["Mo", "1b", 0.5, 0.5, 0.5]], "relaxed_in": "r²SCAN", "before_relaxation": {"source": "a calculated one from the Open Quantum Materials Database", "space_group": "Pm-3m", "cell": {"a": 3.231}, "sites": [["Nb", "1a", 0, 0, 0], ["Mo", "1b", 0.5, 0.5, 0.5]]}}, "values": {"formation_energy_eV_per_atom": -0.13, "energy_above_hull_meV_per_atom": 0, "cohesive_energy_eV_per_atom": 6.16, "band_gap_eV": 0.0, "states_at_fermi_level_per_eV_per_atom": 0.55, "unenhanced_sommerfeld_coefficient_mJ_per_K2_per_mol_of_atoms": 1.29, "density_g_per_cm3": 9.4, "volume_Å3_per_atom": 16.68, "magnetic_order": "none", "dimensions_of_bonding": 3, "is_polar": false, "nearest_neighbours_Å": {"Nb–Mo": 2.79}, "neighbours": {"Nb": "8 Mo at 2.79 Å and 6 Nb at 3.22 Å", "Mo": "8 Nb at 2.79 Å and 6 Mo at 3.22 Å"}, "lowest_mixture_of_other_formulas": [{"formula": "Nb4Mo5", "space_group": "P-3m1", "share_of_atoms": 0.5, "formation_energy_eV_per_atom": -0.133, "structure_is_by_analogy": true}, {"formula": "Nb5Mo4", "space_group": "P-3m1", "share_of_atoms": 0.5, "formation_energy_eV_per_atom": -0.125, "structure_is_by_analogy": true}], "energy_above_that_mixture_meV_per_atom": -2}, "measured": ["Measured on Nb0.5Mo0.5 (alloy, bcc, Im-3m): Sommerfeld coefficient 2.01 mJ/(K²·mol of atoms)."], "notes_on_the_results": {"notes": ["Another structure of this formula, one from the Materials Project in space group Cmmm, lies 49 meV per atom above the crystal.", "The relaxed crystal is itself among the listed phases, one from OQMD.", "No lower state came from starting with parallel or opposed spins. The first, coarse run had moments, which died in the relaxation."]}, "run_times": {"relaxation_and_ground_state": ["The learned potential PET-MAD, first guess at the structure, which DFT may not use (2 atoms): 9 s on 4 vCPUs (AMD EPYC).", "r²SCAN single point, 9 runs: from 6 s (2 atoms, 256 k-points, spin-polarised) to 15 s (4 atoms, 1,024 k-points, spin-polarised, light settings) on 4 vCPUs (Intel Xeon), summing to 74 s.", "r²SCAN relaxation, 3 runs (2 atoms): from 11 s to 15 s (both of those: 2,916 k-points, spin-polarised, 5 steps) on 4 vCPUs (Intel Xeon), summing to 40 s.", "r²SCAN single point with band energies (2 atoms, 1,372 k-points, bands at 231 k-points): 5 s on 4 vCPUs (Intel Xeon).", "Together these used 8.5 vCPU-minutes."]}}